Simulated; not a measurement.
{"formula": "Y5P4O", "space_group": "I4", "property": "optical response and colour of a metal", "method": {"name": "r²SCAN", "program": "dft", "known_error": "In our tests on 21 metals, its reflectance near 633 nm missed the measured one by 4 percentage points in the median, but by 19 to 28 in copper, TiN and AuAl₂, and in an earlier test by 38 in VN."}, "notes": ["The spectrum is that of independent particles, without local fields or spin–orbit coupling. The free electrons' damping isn't calculated, but taken as 0.1 eV. The transitions between bands are smeared by 0.1 eV, and their lifetimes, which would smooth peaks and dips, are left out.", "A reflectance is a flat surface's at normal incidence, and the colour is that of its mirror reflection in daylight. They and ε are means over polarisations. The film is free-standing and has that mean ε, and the sunlight is AM1.5G. The sphere is far smaller than the wavelength, and a value for a range is a mean over photon energy.", "The lowest plasmon is taken as the first energy at which ε₁ rises through zero with an ε₂ under 2, or under 5 if that zero is sharp. The strongest peak of energy loss can lie far higher."], "values": {"unscreened_plasma_energy_of_free_electrons_eV": 3.15, "least_unscreened_plasma_energy_over_polarisations_eV": 2.9, "polarisation_of_plasmon_and_onset": "along c", "lowest_plasmon_eV": 1.15, "interband_onset_eV": null, "width_of_clear_window_above_plasmon_eV": 0.47, "reflectance_percent": {"450 nm": 31, "550 nm": 32, "633 nm": 31, "650 nm": 30}, "permittivity_at_633_nm": {"ε1": 9.7, "ε2": 5.7}, "interband_ε2": {"0.5 eV": 11, "0.75 eV": 7.7, "1 eV": 3.6, "1.25 eV": 1.5, "1.5 eV": 1.2, "2 eV": 6.1, "3 eV": 7.7, "5 eV": 7.9}, "colour_CIELAB": {"L*": 63, "a*": -1, "b*": 1, "C*": 2}, "sunlight_absorbed_by_an_opaque_piece_percent": 65, "daylight_through_a_10_nm_film_percent": 47, "width_of_hyperbolic_range_eV": 0.0, "absorption_of_a_small_sphere_in_water_um2_per_um3": {"400 to 700 nm": 10, "700 to 1350 nm": 11}, "mean_interband_ε2_from_800_to_2500_nm": 4.5}, "structure": {"cell": {"a": 8.725, "c": 5.623}, "sites": [["Y", "2a", 0, 0, 0], ["Y", "8c", 0.0976, 0.2904, 0.4429], ["P", "8c", 0.0964, 0.2992, 0.9429], ["O", "2a", 0, 0, 0.3929]], "relaxed_in": "r²SCAN", "starting_structure": "a calculated one from the Alexandria database"}, "ground_state": {"method": "r²SCAN", "program": "dft", "energy_above_hull_meV_per_atom": 80, "magnetic_order": "none"}, "notes_on_the_results": {"notes": ["The free electrons' plasma energy is 3.15 eV (2.9 across c and 3.6 along c). The plasmon is given for light polarised along c, where the crystal conducts best. With the transitions between bands, the lowest plasmon lies at 1.15 eV, where that polarisation's ε₁ rises through zero and ε₂, with the free electrons' part, is 1.3. By axis, the lowest plasmons are: none under 8 eV (a zero at 1.22 eV is too damped) across c and 1.15 eV along c.", "Up to 8 eV, the mean ε₂ of the transitions between bands has a local peak of 8.8 at 3.9 eV. For light polarised along c, the ε₂ of the transitions between bands is already over 1 at 0.3 eV, the lowest energy that is looked at, so no onset is given. But it falls under 1 higher up. Counting only energies below 5 eV, it stays there longest from 0.83 eV, and that stretch ends at 1.62 eV. It stays under 1 from the plasmon up to 1.62 eV, which is a clear window of 0.47 eV.", "At 633 nm, depending on the polarisation, it reflects 30% across c and 33% along c, a contrast of 4 points by the unrounded values.", "Between 0.5 and 5 eV, a small sphere of it in water absorbs with its most prominent peak at 1.03 eV, where its cross-section for each volume is 32 μm² per μm³ and ε is −2.9 + 1.8i for the polarisation that absorbs most. By 5 eV that cross-section has risen further, to 43. The sphere's plasmon needs ε₁ near −3.5 and a small ε₂.", "From 6.53 eV to 6.91 eV, ε₁ is negative for one polarisation and positive for another, and that is the widest of several such stretches. But to count as hyperbolic it has to be larger in size than ε₂ in both, and no such range is 0.05 eV wide. Within that stretch it comes nearest at 6.62 eV, where ε is 0.59 + 6.9i across c and −0.70 + 7.6i along c."]}, "run_times": {"this_property": ["r²SCAN single point with independent-particle optics (10 atoms, 320 k-points, 80-point k-mesh for the optics, 128 bands, k·p interpolation between the k-points): 1.7 min on 4 vCPUs (Intel Xeon)."]}}